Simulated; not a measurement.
{"formula": "Sr2IrO4", "space_group": "I4_1/acd", "property": "shifts of the vibrations at Γ with pressure", "method": {"name": "harmonic modes at Γ, from force constants by displacements in r²SCAN, in cells with 2% less and more volume, with the shape and atoms relaxed, in the same magnetic order", "program": "The DFT code, with our own scripts for the modes and their slopes", "known_error": "In our only test on a metal, Sb, the slope was nearly twice the measured one, while in 14 insulators without moments, half of 62 measured slopes, all under 10 cm⁻¹ per GPa, were met within 0.4."}, "notes": ["A Grüneisen parameter is −d ln ν/d ln V, and a slope is that times the frequency over the bulk modulus, both at zero pressure and 0 K.", "Under 50 cm⁻¹ neither a Grüneisen parameter nor a slope counts as a value, since a small error in the forces can change them much.", "In our tests, two codes' Grüneisen parameters differed by up to 0.15 for lines above 170 cm⁻¹, and mostly by up to 0.4 for those from 90 to 150, and none under 90 was compared. For a line near 90 cm⁻¹ that pressure softens fast, they were −5.9 and −4.4.", "In our tests on 20 non-magnetic metals in r²SCAN, 1.5 times the k-points along each axis changed the highest line's Grüneisen parameter by 3% or less in 18, and by 10 and 14% in the other two.", "The k-points can move a metal's low modes far: in our tests a denser mesh raised one by half in one metal, and made a large imaginary one real in another.", "The values leave out spin–orbit coupling.", "The remaining notes are on the crystal's structure and ground state.", "Without a U, r²SCAN can turn an insulating oxide or halide with moments into a metal.", "The magnetic orders were compared without spin–orbit coupling, which is strong on Ir, and can change which is lowest.", "r²SCAN can give a metal moments that are too large, or that the real one lacks, and can choose the wrong order."], "caution": "Some of these results are doubtful; see the notes after them.", "structure": {"origin_choice": 2, "cell": {"a": 5.475, "c": 25.923}, "sites": [["Sr", "16d", 0, 0.25, 0.0504], ["Ir", "8a", 0, 0.25, 0.375], ["O", "16d", 0, 0.25, 0.2952], ["O", "16f", 0.1963, 0.4463, 0.125]], "relaxed_in": "r²SCAN", "starting_structure": "a measured one from the Crystallography Open Database"}, "values": {"highest_mode_slope_cm-1_per_GPa": 9.1, "highest_mode_gruneisen_parameter": 1.84, "least_gruneisen_parameter_of_modes_from_50_cm-1": -0.2, "modes": [{"frequency_cm-1": 46, "symmetry": "Eu", "allowed_in": "infrared", "gruneisen_parameter": null, "slope_cm-1_per_GPa": null, "kinetic_energy_and_motion": "Sr 82%, O 18%"}, {"frequency_cm-1": 58, "symmetry": "Eg", "allowed_in": "Raman", "gruneisen_parameter": -0.2, "slope_cm-1_per_GPa": -0.1, "kinetic_energy_and_motion": "Ir 59%, Sr 24%, O 16%"}, {"frequency_cm-1": 72, "symmetry": "Eg", "allowed_in": "Raman", "gruneisen_parameter": 2.7, "slope_cm-1_per_GPa": 1.3, "kinetic_energy_and_motion": "Sr 74%, O 26%"}, {"frequency_cm-1": 97, "symmetry": "Eu", "allowed_in": "infrared", "gruneisen_parameter": 2.3, "slope_cm-1_per_GPa": 1.5, "kinetic_energy_and_motion": "Sr 81%"}, {"frequency_cm-1": 100, "symmetry": "Eg", "allowed_in": "Raman", "gruneisen_parameter": 2.3, "slope_cm-1_per_GPa": 1.6, "kinetic_energy_and_motion": "Sr 91%"}, {"frequency_cm-1": 109, "symmetry": "Eu", "allowed_in": "infrared", "gruneisen_parameter": 3.1, "slope_cm-1_per_GPa": 2.4, "kinetic_energy_and_motion": "Sr 75%, O 18%"}, {"frequency_cm-1": 114, "symmetry": "Eg", "allowed_in": "Raman", "gruneisen_parameter": 2.9, "slope_cm-1_per_GPa": 2.3, "kinetic_energy_and_motion": "Sr 86%"}, {"frequency_cm-1": 115, "symmetry": "B1g", "allowed_in": "Raman", "gruneisen_parameter": 3.1, "slope_cm-1_per_GPa": 2.5, "kinetic_energy_and_motion": "Ir 73%"}, {"frequency_cm-1": 134, "symmetry": "Eu", "allowed_in": "infrared", "gruneisen_parameter": 1.7, "slope_cm-1_per_GPa": 1.6, "kinetic_energy_and_motion": "Sr 66%, Ir 27%"}, {"frequency_cm-1": 135, "symmetry": "A2g", "allowed_in": "neither Raman nor infrared", "gruneisen_parameter": 2.0, "slope_cm-1_per_GPa": 1.9, "kinetic_energy_and_motion": "Sr 93%"}, {"frequency_cm-1": 135, "symmetry": "B1u", "allowed_in": "neither Raman nor infrared", "gruneisen_parameter": 2.0, "slope_cm-1_per_GPa": 1.9, "kinetic_energy_and_motion": "Sr 93%"}, {"frequency_cm-1": 137, "symmetry": "Eg", "allowed_in": "Raman", "gruneisen_parameter": 1.9, "slope_cm-1_per_GPa": 1.9, "kinetic_energy_and_motion": "Sr 70%, Ir 23%"}, {"frequency_cm-1": 149, "symmetry": "B2g", "allowed_in": "Raman", "gruneisen_parameter": 0.4, "slope_cm-1_per_GPa": 0.4, "kinetic_energy_and_motion": "Ir 61%, Sr 33%"}, {"frequency_cm-1": 149, "symmetry": "A1u", "allowed_in": "neither Raman nor infrared", "gruneisen_parameter": 0.4, "slope_cm-1_per_GPa": 0.4, "kinetic_energy_and_motion": "Ir 61%, Sr 33%"}, {"frequency_cm-1": 153, "symmetry": "B2u", "allowed_in": "neither Raman nor infrared", "gruneisen_parameter": 1.5, "slope_cm-1_per_GPa": 1.6, "kinetic_energy_and_motion": "Sr 94%"}, {"frequency_cm-1": 177, "symmetry": "B1g", "allowed_in": "Raman", "gruneisen_parameter": 1.31, "slope_cm-1_per_GPa": 1.6, "kinetic_energy_and_motion": "Sr 78%, Ir 19%"}, {"frequency_cm-1": 181, "symmetry": "A2u", "allowed_in": "infrared", "gruneisen_parameter": 2.05, "slope_cm-1_per_GPa": 2.6, "kinetic_energy_and_motion": "Sr 56%, Ir 43%"}, {"frequency_cm-1": 183, "symmetry": "B2g", "allowed_in": "Raman", "gruneisen_parameter": 1.87, "slope_cm-1_per_GPa": 2.4, "kinetic_energy_and_motion": "Sr 66%, Ir 32%"}, {"frequency_cm-1": 183, "symmetry": "A1u", "allowed_in": "neither Raman nor infrared", "gruneisen_parameter": 1.87, "slope_cm-1_per_GPa": 2.4, "kinetic_energy_and_motion": "Sr 66%, Ir 32%"}, {"frequency_cm-1": 191, "symmetry": "A1g", "allowed_in": "Raman", "gruneisen_parameter": 1.29, "slope_cm-1_per_GPa": 1.7, "kinetic_energy_and_motion": "Sr 81%, O 19%"}, {"frequency_cm-1": 197, "symmetry": "Eu", "allowed_in": "infrared", "gruneisen_parameter": 1.58, "slope_cm-1_per_GPa": 2.2, "kinetic_energy_and_motion": "O 59%, Sr 25%, Ir 16%"}, {"frequency_cm-1": 200, "symmetry": "Eg", "allowed_in": "Raman", "gruneisen_parameter": 1.88, "slope_cm-1_per_GPa": 2.6, "kinetic_energy_and_motion": "Ir 42%, O 36%, Sr 22%"}, {"frequency_cm-1": 206, "symmetry": "Eu", "allowed_in": "infrared", "gruneisen_parameter": 1.62, "slope_cm-1_per_GPa": 2.3, "kinetic_energy_and_motion": "O 51%, Ir 40%"}, {"frequency_cm-1": 216, "symmetry": "Eg", "allowed_in": "Raman", "gruneisen_parameter": 1.14, "slope_cm-1_per_GPa": 1.7, "kinetic_energy_and_motion": "O 56%, Sr 24%, Ir 20%"}, {"frequency_cm-1": 225, "symmetry": "Eu", "allowed_in": "infrared", "gruneisen_parameter": 1.39, "slope_cm-1_per_GPa": 2.2, "kinetic_energy_and_motion": "O 77%, Sr 15%"}, {"frequency_cm-1": 231, "symmetry": "Eg", "allowed_in": "Raman", "gruneisen_parameter": 1.36, "slope_cm-1_per_GPa": 2.2, "kinetic_energy_and_motion": "O 96%"}, {"frequency_cm-1": 261, "symmetry": "B2u", "allowed_in": "neither Raman nor infrared", "gruneisen_parameter": 0.82, "slope_cm-1_per_GPa": 1.5, "kinetic_energy_and_motion": "O 95%"}, {"frequency_cm-1": 267, "symmetry": "A1g", "allowed_in": "Raman", "gruneisen_parameter": 1.38, "slope_cm-1_per_GPa": 2.6, "kinetic_energy_and_motion": "O 81%, Sr 19%"}, {"frequency_cm-1": 282, "symmetry": "Eu", "allowed_in": "infrared", "gruneisen_parameter": 1.09, "slope_cm-1_per_GPa": 2.1, "kinetic_energy_and_motion": "O 91%"}, {"frequency_cm-1": 292, "symmetry": "Eg", "allowed_in": "Raman", "gruneisen_parameter": 1.03, "slope_cm-1_per_GPa": 2.1, "kinetic_energy_and_motion": "O 93%"}, {"frequency_cm-1": 315, "symmetry": "Eg", "allowed_in": "Raman", "gruneisen_parameter": 1.1, "slope_cm-1_per_GPa": 2.4, "kinetic_energy_and_motion": "O 80%, Ir 17%"}, {"frequency_cm-1": 315, "symmetry": "Eu", "allowed_in": "infrared", "gruneisen_parameter": 1.09, "slope_cm-1_per_GPa": 2.4, "kinetic_energy_and_motion": "O 80%, Ir 17%"}, {"frequency_cm-1": 331, "symmetry": "Eg", "allowed_in": "Raman", "gruneisen_parameter": 0.75, "slope_cm-1_per_GPa": 1.7, "kinetic_energy_and_motion": "O 94%"}, {"frequency_cm-1": 331, "symmetry": "Eu", "allowed_in": "infrared", "gruneisen_parameter": 0.75, "slope_cm-1_per_GPa": 1.7, "kinetic_energy_and_motion": "O 94%"}, {"frequency_cm-1": 363, "symmetry": "A2g", "allowed_in": "neither Raman nor infrared", "gruneisen_parameter": 0.95, "slope_cm-1_per_GPa": 2.4, "kinetic_energy_and_motion": "O 93%"}, {"frequency_cm-1": 364, "symmetry": "B1u", "allowed_in": "neither Raman nor infrared", "gruneisen_parameter": 0.95, "slope_cm-1_per_GPa": 2.4, "kinetic_energy_and_motion": "O 93%"}, {"frequency_cm-1": 379, "symmetry": "A2u", "allowed_in": "infrared", "gruneisen_parameter": 0.74, "slope_cm-1_per_GPa": 2.0, "kinetic_energy_and_motion": "O 89%"}, {"frequency_cm-1": 392, "symmetry": "B1g", "allowed_in": "Raman", "gruneisen_parameter": 0.96, "slope_cm-1_per_GPa": 2.6, "kinetic_energy_and_motion": "O 93%"}, {"frequency_cm-1": 393, "symmetry": "B2g", "allowed_in": "Raman", "gruneisen_parameter": 0.33, "slope_cm-1_per_GPa": 0.9, "kinetic_energy_and_motion": "O 98%"}, {"frequency_cm-1": 393, "symmetry": "A1u", "allowed_in": "neither Raman nor infrared", "gruneisen_parameter": 0.32, "slope_cm-1_per_GPa": 0.9, "kinetic_energy_and_motion": "O 98%"}, {"frequency_cm-1": 398, "symmetry": "Eu", "allowed_in": "infrared", "gruneisen_parameter": 0.56, "slope_cm-1_per_GPa": 1.6, "kinetic_energy_and_motion": "O 91%"}, {"frequency_cm-1": 398, "symmetry": "Eg", "allowed_in": "Raman", "gruneisen_parameter": 0.56, "slope_cm-1_per_GPa": 1.5, "kinetic_energy_and_motion": "O 90%"}, {"frequency_cm-1": 457, "symmetry": "A2u", "allowed_in": "infrared", "gruneisen_parameter": 1.99, "slope_cm-1_per_GPa": 6.4, "kinetic_energy_and_motion": "O 95%; stretches Ir–O"}, {"frequency_cm-1": 476, "symmetry": "B2g", "allowed_in": "Raman", "gruneisen_parameter": 1.84, "slope_cm-1_per_GPa": 6.1, "kinetic_energy_and_motion": "O 94%; stretches Ir–O"}, {"frequency_cm-1": 476, "symmetry": "A1u", "allowed_in": "neither Raman nor infrared", "gruneisen_parameter": 1.84, "slope_cm-1_per_GPa": 6.1, "kinetic_energy_and_motion": "O 94%; stretches Ir–O"}, {"frequency_cm-1": 482, "symmetry": "A2g", "allowed_in": "neither Raman nor infrared", "gruneisen_parameter": 2.36, "slope_cm-1_per_GPa": 7.9, "kinetic_energy_and_motion": "O 100%; stretches Ir–O"}, {"frequency_cm-1": 482, "symmetry": "B1u", "allowed_in": "neither Raman nor infrared", "gruneisen_parameter": 2.36, "slope_cm-1_per_GPa": 8.0, "kinetic_energy_and_motion": "O 100%; stretches Ir–O"}, {"frequency_cm-1": 497, "symmetry": "B2u", "allowed_in": "neither Raman nor infrared", "gruneisen_parameter": 1.87, "slope_cm-1_per_GPa": 6.5, "kinetic_energy_and_motion": "O 99%; stretches Ir–O"}, {"frequency_cm-1": 558, "symmetry": "A1g", "allowed_in": "Raman", "gruneisen_parameter": 1.3, "slope_cm-1_per_GPa": 5.1, "kinetic_energy_and_motion": "O 100%; stretches Ir–O"}, {"frequency_cm-1": 573, "symmetry": "B1g", "allowed_in": "Raman", "gruneisen_parameter": 1.11, "slope_cm-1_per_GPa": 4.5, "kinetic_energy_and_motion": "O 91%; stretches Ir–O"}, {"frequency_cm-1": 633, "symmetry": "B1g", "allowed_in": "Raman", "gruneisen_parameter": 4.27, "slope_cm-1_per_GPa": 18.8, "kinetic_energy_and_motion": "O 100%; stretches Ir–O"}, {"frequency_cm-1": 634, "symmetry": "A2u", "allowed_in": "infrared", "gruneisen_parameter": 4.25, "slope_cm-1_per_GPa": 18.8, "kinetic_energy_and_motion": "O 100%; stretches Ir–O"}, {"frequency_cm-1": 656, "symmetry": "Eu", "allowed_in": "infrared", "gruneisen_parameter": 2.19, "slope_cm-1_per_GPa": 10.0, "kinetic_energy_and_motion": "O 92%; stretches Ir–O"}, {"frequency_cm-1": 656, "symmetry": "Eg", "allowed_in": "Raman", "gruneisen_parameter": 2.19, "slope_cm-1_per_GPa": 10.0, "kinetic_energy_and_motion": "O 92%; stretches Ir–O"}, {"frequency_cm-1": 706, "symmetry": "A2g", "allowed_in": "neither Raman nor infrared", "gruneisen_parameter": 1.84, "slope_cm-1_per_GPa": 9.0, "kinetic_energy_and_motion": "O 100%; stretches Ir–O"}, {"frequency_cm-1": 706, "symmetry": "B1u", "allowed_in": "neither Raman nor infrared", "gruneisen_parameter": 1.84, "slope_cm-1_per_GPa": 9.1, "kinetic_energy_and_motion": "O 100%; stretches Ir–O"}], "bulk_modulus_GPa": 143, "percent_change_of_axes_for_1_percent_of_volume": {"a": 0.34, "c": 0.33}}, "measured": ["Measured: bulk modulus 162 GPa (20 K, synchrotron powder XRD in a diamond anvil cell with helium)."], "ground_state": {"method": "r²SCAN", "program": "dft", "energy_above_hull_meV_per_atom": 7, "magnetic_order": "ferromagnetic", "kind_of_order_is_decided_in_this_method": false}, "notes_on_the_results": {"notes": ["In frozen waves, with the same functional and other k-points, the mode nearest to the one at 633 cm⁻¹ lies at 658, so that frequency is doubtful.", "If it's really a metal, free electrons largely hide the infrared lines.", "A separate calculation of its harmonic spectrum, by frozen waves, found no imaginary mode at its own wavevectors.", "The remaining notes are on the crystal's structure and ground state.", "The magnetic order is undecided, since the lowest states are too close to rank with confidence.", "The Ir ions lie on a symmetry axis and, by a rough count from the net moment, may have their d level partly filled. Uniform strains that split it led to no clearly lower state, but no run started from a Jahn–Teller distortion that alternates from ion to ion. So r²SCAN could have missed a gap that needs such a distortion, or an order of the orbitals or charges.", "The ground state's Fermi level lies about 0.7 eV below a gap of about 0.8 eV, with 4 holes between them for every 28 atoms.", "Spin–orbit coupling takes the ground state's largest spin moment from 0.46 to 0.09 μB."]}, "run_times": {"this_property": ["r²SCAN relaxation in a fixed cell, 5 runs (28 atoms, 243 k-points, spin-polarised): from 31 s (1 step) to 65 s (5 steps) on 16 vCPUs (AMD EPYC), summing to 4.0 min.", "r²SCAN finite-difference Γ-point phonons with their ground state, 3 runs (28 atoms, 243 k-points, spin-polarised): 37 to 47 min each on 16 vCPUs (AMD EPYC), summing to 2.2 h.", "Together these used 36 vCPU-hours."]}}